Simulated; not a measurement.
{"formula": "CdZnTeSe", "space_group": "Cc", "property": "dielectric response", "method": {"name": "r²SCAN perturbation theory for the field, and r²SCAN+rVV10 finite displacements for the vibrations, at 0 K", "program": "dft", "known_error": "In our tests against measurements, in r²SCAN, electronic permittivities of main-group and closed-shell compounds were typically 4% too high (65 crystals), and static ones under 20 were 4% off (85, mostly measured at room temperature)."}, "notes": ["In our tests on crystals that have gaps under 1.5 eV and no Pb or Bi, the electronic permittivity was up to 40% off.", "The indices and the reflectance, at normal incidence, hold well below the gap and above the vibrations, and the polarisability is by Clausius and Mossotti's relation. A single permittivity is a mean over directions, and the single index and the reflectance follow from the mean electronic permittivity. The principal indices are listed lowest first, and the birefringence is their spread.", "Tensors have x along a and y in the plane of a and b, and a Born tensor is that of the atom at its site's listed position, with a row for each direction of the field.", "The listed frequencies are harmonic, at Γ and transverse, with each degenerate set given once. Stability away from Γ wasn't calculated.", "The static permittivity is for a cell that keeps its shape, so it leaves out any part from a piezoelectric strain.", "The values leave out spin–orbit coupling.", "The remaining notes are on the crystal's structure and ground state.", "The gap in r²SCAN+rVV10 is typically 20 to 30% too narrow, by our tests.", "With spin–orbit coupling a gap in r²SCAN+rVV10 is usually too narrow, so it needn't be nearer the real one than the gap without."], "caution": "Some of these results are doubtful; see the notes after them.", "structure": {"cell": {"a": 8.637, "b": 8.634, "c": 7.363, "beta": 125.16}, "sites": [["Cd", "4a", 0, 0.1352, 0], ["Zn", "4a", 0.023, 0.3875, 0.4997], ["Te", "4a", 0.1517, 0.1377, 0.7501], ["Se", "4a", 0.1255, 0.3885, 0.2497]], "relaxed_in": "r²SCAN+rVV10", "starting_structure": "a calculated one from the Open Quantum Materials Database"}, "values": {"static_permittivity": 10.3, "electronic_permittivity": 7.17, "ionic_permittivity": 3.14, "refractive_index": 2.68, "principal_refractive_indices": [2.658, 2.684, 2.693], "birefringence": 0.034, "reflectance_below_the_gap": 0.208, "electronic_polarisability_Å3_per_formula_unit": 18.0, "static_permittivity_tensor": [[10.3, 0, 0], [0, 10.3, 0], [0, 0, 10.3]], "electronic_permittivity_tensor": [[7.18, 0, 0.09], [0, 7.2, 0], [0.09, 0, 7.14]], "born_charges_e": [{"site": "Cd", "mean": 2.22, "tensor": [[2.27, 0.03, 0.03], [-0.05, 2.27, 0.02], [0, -0.01, 2.11]]}, {"site": "Zn", "mean": 2.09, "tensor": [[2.06, 0.04, -0.02], [-0.03, 2.06, 0.03], [0.03, -0.01, 2.15]]}, {"site": "Te", "mean": -1.94, "tensor": [[-1.99, 0.06, -0.1], [-0.03, -1.99, 0.11], [-0.08, 0.06, -1.85]]}, {"site": "Se", "mean": -2.37, "tensor": [[-2.35, 0.06, 0.1], [-0.08, -2.35, 0.11], [0.06, 0.09, -2.41]]}], "infrared_active_frequencies_cm-1": [45, 45, 58, 59, 71, 71, 140, 140, 144, 149, 151, 157, 161, 173, 174, 175, 183, 185, 196, 204, 211], "permittivity_that_each_adds": [0.0, 0.0, 0.01, 0.04, 0.02, 0.03, 0.2, 0.22, 0.0, 0.35, 0.07, 0.0, 0.0, 0.52, 0.01, 0.7, 0.06, 0.35, 0.16, 0.11, 0.29], "other_optical_frequencies_cm-1": [], "highest_polar_longitudinal_frequency_cm-1": 229}, "ground_state": {"method": "r²SCAN+rVV10", "program": "dft", "energy_above_hull_meV_per_atom": 35, "magnetic_order": "none"}, "notes_on_the_results": {"notes": ["The least direct gap is only 1.30 eV in r²SCAN+rVV10, whose gaps are usually too narrow, so the electronic permittivity and the figures that grow with it may be too large. In our tests r²SCAN's ε∞ was 7% above measurement in GaAs, but 29% in Cu₂O, whose band edge has d states.", "Of the 3.14 that the ions add to the mean permittivity, 0.70 comes from the vibration at 175 cm⁻¹ (kinetic energy 43% Zn, 25% Te, 20% Se and 12% Cd), 0.52 from that at 173 cm⁻¹ (47% Zn, 28% Se and 16% Te) and 0.35 from that at 149 cm⁻¹ (56% Te and 33% Cd). The lowest vibration that adds 0.1 or more is at 140 cm⁻¹ (50% Cd and 39% Te), and adds 0.20. The polar vibrations' mean frequency, weighted by what each adds and taken over inverse squares, is 165 cm⁻¹. That leaves out those under 71 cm⁻¹, which together add only 0.07.", "The lowest optical vibration's kinetic energy is 51% Cd, 26% Te, 12% Se and 11% Zn, and the highest one's 57% Se and 41% Zn."]}, "run_times": {"this_property": ["r²SCAN+rVV10 finite-difference Γ-point phonons with their ground state (8 atoms, 5×5×5 k-mesh): 2.2 min on 16 vCPUs (AMD EPYC).", "r²SCAN DFPT permittivity and Born charges with their ground state (8 atoms, 5×5×5 k-mesh, 384-point k-mesh for the density and further k-points of its own for the field's response): 1.8 min on 16 vCPUs (AMD EPYC).", "Together these used 64 vCPU-minutes."]}}